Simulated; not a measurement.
{"material": "P4₁32 Nb₃Al₂C(100) on P4/mbm Hf₃Si₂(100)", "family": "joints between two conductors", "design": {"substrate": "Hf3Si2", "film": "Nb3Al2C", "fit": 1}, "method": "One abrupt interface between two stoichiometric slabs in vacuum, at 0 K, with the film strained to the substrate. Indices are on the axes of each space group's standard setting. Each crystal was relaxed beforehand in r²SCAN+rVV10 in VASP. The learned potential PET-MAD ranked its faces and endings, and with D3 chose the arrangement, and but for magnetic metals and some other magnets set the film's thinning and inner displacements and each slab's far face, which DFT holds as they are. r²SCAN+rVV10 in our DFT code (PAW, 480 eV, dipole correction) relaxed up to 6 Å on each side of the interface, and the same atoms of each slab alone, for up to three pairs of endings. The values are those of the pair with the highest work of separation less the cost of its two cuts, which is the potential's less what the bare slabs gain in DFT.", "check_against_measurements": {"summary": "The works were compared with published values for 30 pairs. The 6 pairs of solid elements, whose values rest on estimated surface energies, were 0.27 J/m² off (root mean square), but the 24 of a metal on a carbide, nitride or boride, mostly measured as liquid drops and then raised by 28% (the median by which the solid metals' calculated surface energies exceed their liquids' measured surface tensions), were 1.3 J/m² too high on average, and their differences hardly beat predicting none (1.15 against 1.26 J/m²). The work functions of 41 faces, nearly all of elements, were 0.31 eV off, and 0.11 eV too low on average. Works between other compounds, and the distance, are unchecked. About a fifth of the library was added after this comparison: most of its magnets, ordered alloys and semimetals, every crystal of over 24 atoms, and those with Pr, Nd or a noble gas.", "properties": {"work of separation": {"bar": "missed, with an error in a change of 1.18 J/m², against a bar of 0.45 and 1.44 for predicting no change", "least_change_taken_as_resolved": "1.45 J/m²"}, "contact potential": {"bar": "missed, with an error in a change of 0.41 eV, against a bar of 0.30 and 0.82 for predicting no change", "least_change_taken_as_resolved": "0.45 eV"}}}, "warnings": ["Nothing tests how far the two crystals would react in time, or whether this interface could be grown. Other faces, endings or oxygen contents can give very different values."], "substrate": {"formula": "Hf3Si2", "space_group": "P4/mbm", "lattice_lengths_A": [6.986, 6.986, 3.644], "face": "(100)", "cells_in_the_ending": 1, "outer_planes_before_relaxing": "Hf, Si at 0.9 Å, Hf at 1.2 Å, Hf at 2.3 Å", "on_the_relaxed_bare_face": "each element's outermost atom lies at a depth of 0.0 Å for Hf and 0.8 Å for Si", "bare_work_function_eV": 3.4}, "film": {"formula": "Nb3Al2C", "space_group": "P4_132", "lattice_lengths_A": [7.081, 7.081, 7.081], "face": "(100)", "cells_in_the_ending": 1, "outer_planes_before_relaxing": "NbC, NbAl at 0.5 Å, NbAl at 1.3 Å, NbC at 1.8 Å", "on_the_relaxed_bare_face": "each element's outermost atom lies at a depth of 0.0 Å for C, 0.0 Å for Nb and 0.2 Å for Al", "note": "The lattice lengths are the unstrained crystal's, and the bare levels the strained film's.", "bare_work_function_eV": 4.17}, "fit": "1 cell of Nb₃Al₂C(100) on 2 of Hf₃Si₂(100), with [001] along [010], in 50.9 Å² and 82 atoms; the film is strained by +2.9% and −1.3% in the plane and −0.5% along its normal", "values": {"work_of_separation_J_per_m2": 4.69, "shortest_distance_across_A": 2.21, "contact_potential_eV": 0.77}, "standard_errors": {}, "definitions": {"work_of_separation_J_per_m2": "The energy to part the interface into two relaxed slabs, with the film still strained.", "shortest_distance_across_A": "The shortest distance between an atom of the substrate and one of the film.", "contact_potential_eV": "The film's work function less the substrate's, on the bare faces that join."}, "search": ["the learned potential PET-MAD, with D3's dispersion, relaxed 126 placings of 9 pairs of endings, and has a work of separation of 5.08 J/m² for this one", "Hf₃Si₂ ends, before relaxing and in one cell of its face, in Hf, Si at 0.9 Å, Hf at 1.2 Å, Hf at 2.3 Å", "Nb₃Al₂C ends, before relaxing and in one cell of its face, in NbC, NbAl at 0.5 Å, NbAl at 1.3 Å, NbC at 1.8 Å", "Nb₃Al₂C is chiral, and the search may have laid it in either hand"], "other_endings": ["in the same DFT with Hf₃Si₂ ending in Si, Hf at 0.3 Å, Hf at 1.4 Å, Si at 1.8 Å, which ranks 0.43 J/m² behind: contact potential +0.02 eV and work of separation 4.27 J/m², with a bare work function of 4.15 eV for Hf₃Si₂ and C–Si nearest across (its joined cell's furthest atom, of Hf, moved 0.44 Å)", "in the same DFT with Nb₃Al₂C ending in NbAl, NbAl at 0.9 Å, NbC at 1.4 Å, NbAl at 1.9 Å, which ranks 0.44 J/m² behind: contact potential +0.75 eV and work of separation 4.21 J/m², with a bare work function of 4.15 eV for Nb₃Al₂C and C–Hf nearest across (its joined cell's furthest atom, of Hf, moved 0.60 Å)"], "bonding": "shortest distance across 2.21 Å (C–Hf, the film's atom first); contacts within 1.17 times their covalent radii and 0.7 Å of both atoms' shortest: C–Hf 5.9 per nm² at 2.21–2.32 Å, Al–Si 2.0 per nm² at 2.43 Å, Nb–Si 5.9 per nm² at 2.61–2.78 Å, Nb–Hf 5.9 per nm² at 2.70–3.23 Å, Al–Hf 2.0 per nm² at 2.90 Å", "structure": {"cell_A": [[0.0, 6.986, 0.0], [-7.289, 0.0, 0.0], [0.0, 0.0, 40.32]], "symbols": "Si Hf Hf Si Hf Si Hf Hf Si Hf Si Hf Hf Si Hf Si Hf Hf Si Hf Si Hf Hf Si Hf Si Hf Hf Si Hf Si Hf Hf Si Hf Si Hf Hf Si Hf Al Nb Nb Al Nb C Al Nb Nb Al Nb C Al Nb Nb Al Nb C Al Nb Nb Al Nb C Al Nb Nb Al Nb C Al Nb Nb Al Nb C Al Nb Nb Al Nb C", "substrate_atoms": 40, "positions_from_the_learned_potential_A": [[-3.64, 2.73, 7.31], [-1.82, 4.6, 7.72], [-1.82, 1.24, 8.63], [-3.64, 6.12, 8.97], [-3.65, 3.49, 9.92], [-3.64, 0.86, 10.71], [-1.82, 5.78, 11.07], [-1.82, 2.26, 12.15], [-3.64, 4.36, 12.49], [-3.64, 0.0, 13.35], [-3.64, 2.63, 14.22], [-1.82, 4.7, 14.56], [-1.81, 1.22, 15.63], [-3.65, 6.13, 15.95], [-3.64, 3.51, 16.86], [-3.66, 0.91, 17.64], [-1.84, 5.75, 17.94], [-1.8, 2.25, 19.19], [-3.55, 4.31, 19.57], [-3.78, 0.05, 20.12], [-7.29, 2.73, 7.31], [-5.47, 4.6, 7.72], [-5.47, 1.24, 8.63], [-0.0, 6.12, 8.97], [-0.0, 3.49, 9.92], [-7.29, 0.86, 10.71], [-5.47, 5.78, 11.07], [-5.47, 2.26, 12.15], [0.0, 4.36, 12.49], [0.0, 0.0, 13.35], [0.0, 2.63, 14.22], [-5.47, 4.7, 14.56], [-5.48, 1.22, 15.63], [-7.28, 6.12, 15.97], [-7.28, 3.46, 16.83], [-7.28, 0.83, 17.79], [-5.45, 5.74, 18.01], [-5.49, 2.34, 19.27], [-7.27, 4.35, 19.39], [-0.29, 6.83, 20.47], [-4.55, 3.2, 33.01], [-7.03, 4.38, 32.77], [-6.49, 1.01, 32.24], [-1.77, 6.38, 32.17], [-4.69, 5.61, 31.57], [-0.43, 2.66, 31.79], [-3.68, 1.27, 31.43], [-2.23, 3.76, 31.2], [-5.9, 3.2, 30.47], [-7.27, 5.79, 30.38], [-0.98, 1.47, 29.97], [-4.05, 4.37, 29.99], [-5.46, 0.53, 29.6], [-2.81, 6.14, 29.43], [-3.46, 2.64, 28.79], [-0.83, 4.02, 28.6], [-5.29, 4.98, 28.23], [-2.23, 0.89, 28.21], [-6.29, 2.28, 27.81], [-0.41, 6.7, 27.65], [-4.05, 0.34, 27.02], [-2.64, 4.76, 26.84], [-1.64, 2.08, 26.45], [-5.88, 6.16, 26.47], [-4.46, 3.02, 26.08], [-7.11, 4.42, 25.89], [-6.46, 0.92, 25.27], [-1.82, 6.53, 25.08], [-4.65, 5.56, 24.71], [-0.41, 2.69, 24.71], [-3.69, 1.24, 24.26], [-2.25, 3.83, 24.15], [-5.9, 3.2, 23.51], [-7.27, 5.82, 23.31], [-1.04, 1.46, 23.03], [-4.05, 4.37, 22.95], [-5.51, 0.65, 22.37], [-2.77, 6.08, 22.45], [-3.43, 2.66, 21.74], [-0.82, 3.98, 21.64], [-5.37, 4.93, 21.34], [-2.06, 0.96, 21.14]], "relaxed_positions_A": [[-3.64, 2.73, 7.31], [-1.82, 4.6, 7.72], [-1.82, 1.24, 8.63], [-3.64, 6.12, 8.97], [-3.65, 3.49, 9.92], [-3.64, 0.86, 10.71], [-1.82, 5.78, 11.07], [-1.82, 2.26, 12.15], [-3.64, 4.36, 12.49], [-3.64, 0.0, 13.35], [-3.64, 2.63, 14.22], [-1.82, 4.7, 14.56], [-1.81, 1.21, 15.66], [-3.66, 6.13, 15.97], [-3.62, 3.52, 16.87], [-3.66, 0.93, 17.68], [-1.83, 5.76, 18.0], [-1.81, 2.27, 19.25], [-3.6, 4.32, 19.58], [-3.77, 0.06, 20.15], [-7.29, 2.73, 7.31], [-5.47, 4.6, 7.72], [-5.47, 1.24, 8.63], [-0.0, 6.12, 8.97], [-0.0, 3.49, 9.92], [-7.29, 0.86, 10.71], [-5.47, 5.78, 11.07], [-5.47, 2.26, 12.15], [0.0, 4.36, 12.49], [0.0, 0.0, 13.35], [0.0, 2.63, 14.22], [-5.47, 4.7, 14.56], [-5.48, 1.21, 15.65], [-7.28, 6.11, 16.0], [-7.28, 3.47, 16.85], [-7.28, 0.85, 17.83], [-5.44, 5.75, 18.05], [-5.48, 2.35, 19.31], [-7.25, 4.35, 19.42], [-0.29, 6.85, 20.5], [-4.55, 3.23, 33.07], [-7.03, 4.41, 32.83], [-6.49, 1.04, 32.3], [-1.77, 6.41, 32.23], [-4.69, 5.64, 31.63], [-0.43, 2.68, 31.85], [-3.68, 1.3, 31.49], [-2.23, 3.79, 31.26], [-5.9, 3.23, 30.54], [-7.27, 5.82, 30.44], [-0.98, 1.5, 30.04], [-4.05, 4.4, 30.05], [-5.46, 0.56, 29.66], [-2.81, 6.17, 29.49], [-3.45, 2.67, 28.85], [-0.83, 4.05, 28.66], [-5.28, 5.01, 28.29], [-2.23, 0.92, 28.27], [-6.29, 2.31, 27.87], [-0.41, 6.73, 27.71], [-4.05, 0.37, 27.09], [-2.64, 4.79, 26.91], [-1.64, 2.11, 26.5], [-5.88, 6.2, 26.54], [-4.46, 3.05, 26.13], [-7.11, 4.45, 25.94], [-6.46, 0.95, 25.33], [-1.82, 6.55, 25.14], [-4.66, 5.59, 24.78], [-0.42, 2.71, 24.76], [-3.69, 1.27, 24.33], [-2.26, 3.86, 24.19], [-5.9, 3.24, 23.55], [-7.27, 5.86, 23.36], [-1.01, 1.49, 23.04], [-4.05, 4.43, 23.01], [-5.51, 0.71, 22.39], [-2.79, 6.18, 22.51], [-3.43, 2.67, 21.79], [-0.86, 4.03, 21.66], [-5.37, 4.97, 21.38], [-2.05, 1.01, 21.18]], "largest_force_eV_per_A": 0.023}, "run_times": ["structure search with the learned potential PET-MAD and D3 (82 atoms): 327 s on 16 vCPUs (AMD EPYC).", "r²SCAN+rVV10 relaxation of a slab in our DFT code, 7 runs (40 to 82 atoms): 31 to 149 s each on 16 vCPUs (AMD EPYC, Intel Xeon).", "r²SCAN+rVV10 single point of a slab in our DFT code, 7 runs (40 to 82 atoms): 39 to 344 s each on 16 vCPUs (AMD EPYC)."]}